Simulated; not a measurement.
{"formula": "Am4OBr6", "space_group": "P6_3mc", "property": "lattice thermal conductivity", "of": {"temperature_K": 300}, "method": {"name": "the phonons' Boltzmann equation with three-phonon, four-phonon and isotope scattering but none by spins, and wave-like tunnelling between branches, on forces from r²SCAN+rVV10", "program": "The DFT code, phono3py 4.13 and FourPhonon 1.3, with our own scripts for the force constants"}, "notes": ["The crystal is taken as perfectly ordered, and any mixing of its elements on one kind of site, as in a solid solution, would usually lower the conductivity, and greatly if their masses differ widely.", "The conductivity is a mean over directions, for the perfect lattice as it is at 0 K, whether or not that survives to this temperature.", "The force constants were fitted to the forces in 64 randomly displaced supercells, with Born charges found by perturbation theory with PBEsol+U, on the crystal as relaxed in that, with a U of 4 eV on Am.", "The forces are those of the ferromagnetic state that was calculated, at 0 K. Heat that the spins carry is left out, and so is their scattering of phonons. That scattering would lower the lattice's part, above all where the spins are disordered. In our test at 300 K, MnF₂, MnO and MnTe, and NiO and Fe₂O₃ with a U, came out at 0.7 to 1.4 times their measured conductivities, but Cr₂O₃ at 3.4 times.", "The strongest bonds set the cubic forces' share, which says little of a loosely held atom.", "The carriers' medians are weighted by the heat that each mode carries, and that of the free path needn't be the product of the other two. These medians follow whichever modes still carry the heat, so more scattering can raise them.", "Branches are counted from the lowest at each wavevector.", "The phonons' mesh has 343 wavevectors, and a listed mode's share of the heat is that of all its equivalent wavevectors together. The modes nearest Γ also stand for the longer waves that the mesh misses, so their shares, and those of the lowest frequencies, depend on the mesh.", "Tunnelling between branches is in the conductivity, and is left out of the shares of the heat and of the medians.", "An element's sites are numbered in the order in which the structure lists them.", "The heat capacity and the diffusivity too are the vibrations' alone.", "Am is taken as one isotope, and the defects that radioactive decay leaves in a real crystal, which lower its conductivity, are left out.", "Wavevectors q are in the reciprocal axes of the conventional cell.", "The vibrations are calculated without spin–orbit coupling, which can shift them with such heavy atoms.", "We haven't tested the vibrations of any compound of Np, Pu, Am or Cm against measurement.", "The remaining notes are on the crystal's structure and ground state.", "Nearly all the compounds of Am from which the hull is built are copies of like elements' compounds, so a missing competing phase is likelier than usual.", "A partly filled 5f shell has several states in r²SCAN, and a calculation can end in one that is up to 0.1 eV per atom above the lowest, with another gap and another ranking of the magnetic orders. In our tests against measurement, r²SCAN bound trivalent americium too weakly, by about 0.8 eV for each Am atom, and tetravalent by 0.4. So it can make americium divalent where it really isn't.", "The ground state's moments on americium are the spins alone, without the orbital moments that spin–orbit coupling brings. In trivalent americium, the usual kind, the orbital moment cancels the spin, so americium may really have no moment.", "r²SCAN puts the filled 5f levels of americium too high and the empty ones too low, so the real gap may be much wider than r²SCAN's, as it was by 1.5 to 2 eV in our tests of three dioxides.", "The ground state's two gaps alone don't show whether spin–orbit coupling has inverted the bands.", "With spin–orbit coupling a gap in r²SCAN+rVV10 is usually too narrow, unless the bands are inverted, so it needn't be nearer the real one than the gap without.", "r²SCAN+rVV10 can choose the wrong magnetic order, or give one to a crystal that really has none."], "caution": "Some of these results are doubtful; see the notes after them.", "values": {"conductivity_W_per_m_K": 0.5, "conductivity_by_axis_W_per_m_K": {"a": 0.51, "b": 0.51, "c": 0.47}, "isotopically_pure_conductivity_W_per_m_K": 0.5, "conductivity_in_100_nm_grains_W_per_m_K": 0.41, "conductivity_by_axis_within_one_100_nm_grain_W_per_m_K": {"a": 0.43, "b": 0.43, "c": 0.37}, "frequency_below_which_heat_is_carried_in_100_nm_grains_cm-1": {"50%": 21, "90%": 72}, "percent_of_heat_by_the_lowest_three_branches_in_100_nm_grains": 71, "lattice_thermal_diffusivity_mm2_per_s": 0.34, "isochoric_heat_capacity_MJ_per_m3_K": 1.45, "heat_carriers": {"median_free_path_nm": 24, "median_speed_km_per_s": 1.2, "median_lifetime_ps": 15, "percent_of_heat_capacity_that_carries_half_the_heat": 0.36}, "frequency_below_which_heat_is_carried_cm-1": {"50%": 17, "90%": 59}, "percent_of_heat_by_frequency_cm-1": {"0 to 20": 57, "20 to 40": 25, "40 to 60": 9, "60 to 80": 3, "80 to 100": 1, "100 to 120": 2, "over 120": 4}, "percent_of_heat_by_branch": {"1": 23, "2": 25, "3": 30, "4": 1, "5": 2, "6": 1, "7 to 66": 19}, "modes_that_carry_the_most_heat": [{"branch": 3, "at": "q = (1/7, 0, 0)", "equivalent_wavevectors": 6, "frequency_cm-1": 16, "speed_km_per_s": 2.7, "lifetime_ps": 31, "percent_of_heat": 11.7}, {"branch": 3, "at": "q = (1/7, 0, 1/7)", "equivalent_wavevectors": 12, "frequency_cm-1": 22, "speed_km_per_s": 2.3, "lifetime_ps": 16, "percent_of_heat": 8.7}, {"branch": 3, "at": "q = (0, 0, 1/7)", "equivalent_wavevectors": 2, "frequency_cm-1": 16, "speed_km_per_s": 2.5, "lifetime_ps": 42, "percent_of_heat": 6.3}, {"branch": 2, "at": "q = (1/7, 0, 1/7)", "equivalent_wavevectors": 12, "frequency_cm-1": 12, "speed_km_per_s": 1.3, "lifetime_ps": 33, "percent_of_heat": 6.2}, {"branch": 1, "at": "q = (1/7, 0, 0)", "equivalent_wavevectors": 6, "frequency_cm-1": 7, "speed_km_per_s": 1.2, "lifetime_ps": 53, "percent_of_heat": 4.3}, {"branch": 1, "at": "q = (1/7, 0, 1/7)", "equivalent_wavevectors": 12, "frequency_cm-1": 11, "speed_km_per_s": 1.2, "lifetime_ps": 23, "percent_of_heat": 3.6}, {"branch": 2, "at": "q = (1/7, 0, 0)", "equivalent_wavevectors": 6, "frequency_cm-1": 8, "speed_km_per_s": 1.3, "lifetime_ps": 37, "percent_of_heat": 3.5}, {"branch": 1, "at": "q = (1/7, 1/7, 1/7)", "equivalent_wavevectors": 12, "frequency_cm-1": 15, "speed_km_per_s": 1.2, "lifetime_ps": 20, "percent_of_heat": 2.5}], "heat_capacity_weighted_anharmonic_linewidth_percent_of_frequency": 4.9, "cubic_forces_at_classical_thermal_displacements_percent_of_harmonic": 22, "four_phonon_percent_of_heat_carrying_phonons_scattering": 13, "tunnelling_percent_of_conductivity": 28}, "structure": {"cell": {"a": 9.743, "c": 7.381}, "sites": [["Am", "2b", "1/3", "2/3", 0], ["Am", "6c", 0.2001, 0.7999, 0.4177], ["O", "2b", "1/3", "2/3", 0.3169], ["Br", "6c", 0.1387, 0.8613, 0.028], ["Br", "6c", 0.4676, 0.5324, 0.7114]], "relaxed_in": "r²SCAN+rVV10", "starting_structure": "a guess, made by putting other elements into another crystal's structure, with its cell estimated from like compounds, by learned potentials and a fit to DFT's volumes"}, "ground_state": {"method": "r²SCAN+rVV10", "program": "dft", "energy_above_hull_meV_per_atom": 0, "magnetic_order": "ferromagnetic"}, "notes_on_the_results": {"notes": ["The conductivity would be 15% higher without four-phonon scattering, and unchanged in the relaxation-time approximation.", "Our own correction for the longest sound waves, which phono3py's mesh samples poorly, gives 14% of the conductivity.", "The grains' walls are taken to scatter every phonon. The conductivity in grains includes 0.14 W/(m K) of tunnelling, which was calculated again with the walls' scattering added to the modes' widths. The values by axis within one grain include tunnelling.", "Tunnelling isn't calculated again for the mean values without four-phonon scattering and with one isotope of each element, but is held at 0.14 W/(m K).", "By the fitted force constants, the lowest optical mode at Γ is 30 cm⁻¹, moving the atoms mostly perpendicular to c, with 81% of its kinetic energy on Am (72% on Am1) and 19% on Br (14% on Br2); and the lowest mode of the waves that double the cell, at M, is 20 cm⁻¹, moving the atoms mostly along c, with 69% of its kinetic energy on Am (49% on Am2 and 20% on Am1) and 30% on Br (16% on Br2 and 15% on Br1). Under 40 cm⁻¹ the fit can be off by tens of cm⁻¹, and can hide a weak instability. A mode can be low because its atoms are heavy, so these shares needn't show which atom is held most loosely.", "At 300 K its phonons are strongly damped. Heat then also shifts their frequencies, which is left out, and can change the value by a third or more.", "A separate calculation of its harmonic spectrum, by frozen waves, found no imaginary mode at its own wavevectors.", "The remaining notes are on the crystal's structure and ground state.", "The gap depends on the magnetic order: on the k-points of the final runs in r²SCAN+rVV10, an order with opposed spins at +5.4 meV per Am has a gap about 0.3 eV wider than the given order's."], "on_the_method": {"known_error": "In our test of r²SCAN near 300 K on 7 crystals with such strongly damped phonons, it was typically a factor of 1.4 from the measured value, and mostly too low. None of those was a metal or a magnet, or held hydrogen."}}, "run_times": {"this_property": ["Drawing of randomly displaced supercells: 1 s on 4 vCPUs (Intel Xeon).", "r²SCAN+rVV10 single point, 66 runs (spin-polarised): from 2.7 min (66 atoms, 4 k-points) to 59 min (110 atoms, 4 k-points) on 16 vCPUs, summing to 16 h.", "r²SCAN+rVV10 single point, 2 runs (110 atoms, 12 k-points, spin-polarised): 40 to 43 min each on 32 vCPUs (Intel Xeon).", "PBEsol+U single point, 2 runs (22 atoms, spin-polarised): 1.9 min (3×3×3 k-mesh) and 4.7 min (80 k-points) on 4 vCPUs (Intel Xeon).", "PBEsol+U relaxation (22 atoms, 3×3×3 k-mesh, spin-polarised, 7 steps): 68 s on 16 vCPUs (AMD EPYC).", "PBEsol+U single point with band energies, 3 runs (22 atoms, 80 k-points, spin-polarised): from 1.8 min (bands at 14 k-points) to 2.7 min (bands at 41 k-points) on 16 vCPUs (Intel Xeon), summing to 6.5 min.", "PBEsol+U DFPT permittivity and Born charges with their ground state (22 atoms, 80 k-points, 96-point k-mesh for the field's response in a reduced basis, spin-polarised): 9.8 min on 32 vCPUs (Intel Xeon).", "phono3py and FourPhonon, phonon Boltzmann transport with three-phonon scattering and randomly sampled four-phonon processes, after a fit of force constants to given forces (22 atoms, 343 three-phonon q-points): 2.9 min on 16 vCPUs (AMD EPYC).", "Together these used 301 vCPU-hours."]}}